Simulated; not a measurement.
{"formula": "MnCl2F", "space_group": "C2/m", "property": "magnetic ground state among collinear orders", "method": {"name": "r²SCAN+U (U = 1.7 eV on Mn)", "program": "dft", "known_error": "On oxides and halides with a U in our tests, it told rightly whether a magnet has a net moment or is an antiferromagnet in 158 of 184, missed measured ordered moments by 0.3 μB on average, and gave an order to 10 of 11 that really have none. Its competing phases and elements may have used any of our builds. Put on one zero, their energies agreed within 0.13 meV per atom in nine of ten, but about one magnetic run in fifty ended in another state."}, "notes": ["The moments are spins alone, and a site's is that within a sphere whose radius is about 0.4 of its atom's shortest bond.", "In our tests on five chlorides and bromides, the gap in r²SCAN with a U was up to 1.5 eV too narrow. We have tested no fluoride, whose gap may be several eV too narrow.", "With a U, an order of the d orbitals can distort a crystal far more than it really does."], "caution": "Some of these results are doubtful; see the notes after them.", "values": {"magnetic_order": "antiferromagnetic", "kind_of_order_is_decided_in_this_method": true, "net_moment_μB_per_formula_unit": 0.0, "site_moments_μB": {"Mn": [3.47, -3.47], "Cl": [0.07, -0.07]}, "list_of_orders": [{"order": "spins opposed in all of the Mn–Mn pairs at 3.49 Å, none at 3.87 Å, none at 6.49 Å and all at 6.78 Å", "energy_meV_per_magnetic_atom": -16.8}, {"order": "the ground state's order (spins opposed in all of the Mn–Mn pairs at 3.49 Å, none at 3.87 Å, all at 6.49 Å and none at 6.78 Å)", "energy_meV_per_magnetic_atom": -16.7}, {"order": "spins opposed in half of the Mn–Mn pairs at 3.49 Å, none at 3.87 Å, half at 6.49 Å and none at 6.78 Å", "energy_meV_per_magnetic_atom": -4.8}, {"order": "spins opposed in half of the Mn–Mn pairs at 3.49 Å, none at 3.87 Å, half at 6.49 Å and all at 6.78 Å", "energy_meV_per_magnetic_atom": -4.5}, {"order": "parallel spins", "energy_meV_per_magnetic_atom": 0}, {"order": "spins opposed in all of the Mn–Mn pairs at 3.49 Å, all at 3.87 Å, half at 6.49 Å and half at 6.78 Å", "energy_meV_per_magnetic_atom": 28}]}, "structure": {"cell": {"a": 12.397, "b": 3.868, "c": 3.489, "beta": 101.09}, "sites": [["Mn", "2a", 0, 0, 0], ["Cl", "4i", 0.136, 0, 0.6451], ["F", "2b", 0, 0.5, 0]], "relaxed_in": "r²SCAN+U (U = 1.7 eV on Mn)", "starting_structure": "a calculated one from the Open Quantum Materials Database"}, "ground_state": {"method": "r²SCAN+U", "program": "dft", "energy_above_hull_meV_per_atom": 18}, "notes_on_the_results": {"notes": ["By their coarse meshes of k-points, the list's energies can be several meV off.", "The crystal's relaxation began in space group I-42d with 8 atoms in the primitive cell, and didn't keep that symmetry.", "Spins are opposed in all of the Mn–Mn pairs at 3.49 Å and in none at 3.87 Å. The pairs that F bridges at over 140° are Mn–F–Mn at 3.87 Å (180°), all parallel.", "This is the lowest state found from 25 collinear starts. The list's distances and energies, per Mn, are from rougher runs with fewer k-points, on one structure close to the final one. With the two compared states relaxed and with the full k-points, this state lies 16.1 meV per Mn below parallel spins. The order that is lowest in the list has no final run to set against this one, so the pattern of the opposed spins is in doubt. The list leaves out further states, from +3.2 up.", "Parallel spins gain 56 meV per Mn by a distortion that changes the crystal's symmetry, to which an opposed order led, and the comparison allows for that.", "The electrons with a U may settle in several states, and this is the lowest that a search found in this cell. The orbitals with a U have less symmetry than the starting structure, and the atoms were free to follow."]}}